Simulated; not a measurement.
{"formula": "CaMg5Rh6", "space_group": "Immm", "property": "plasma frequency and Fermi velocity", "method": {"name": "r²SCAN", "program": "The DFT code and BoltzTraP2 26.3.1", "known_error": "In our tests on 28 metals, its plasma frequencies missed the measured ones by 13% in the median and were mostly too high, most of all in the magnets Fe and FeSn, at 1.7 and 2.6 times the measured."}, "notes": ["BoltzTraP2 interpolated the bands from 3306 irreducible k-points. The sums over the Fermi surface are at 300 K, without spin–orbit coupling. The plasma frequency is Drude's, unscreened. All electrons are taken to have one mean free path λ, which isn't calculated. Correlations that make electrons heavier are left out."], "structure": {"cell": {"a": 4.437, "b": 6.303, "c": 13.312}, "sites": [["Ca", "2a", 0, 0, 0], ["Mg", "2d", 0.5, 0, 0.5], ["Mg", "4i", 0, 0, 0.3309], ["Mg", "4j", 0.5, 0, 0.166], ["Rh", "4h", 0, 0.233, 0.5], ["Rh", "8l", 0, 0.2589, 0.1713]], "relaxed_in": "r²SCAN", "starting_structure": "a calculated one from the Alexandria database"}, "values": {"plasma_frequency_eV": 5.5, "rms_fermi_velocity_1e5_m_per_s": 6.17, "resistivity_times_mean_free_path_1e-16_ohm_m2": 10.5, "lowest_plasma_frequency_eV": 5.26, "highest_plasma_frequency_eV": 5.82, "resistivity_times_mean_free_path_along_best_axis_1e-16_ohm_m2": 9.47, "resistivity_times_mean_free_path_along_worst_axis_1e-16_ohm_m2": 11.5}, "ground_state": {"method": "r²SCAN", "program": "dft", "energy_above_hull_meV_per_atom": 56, "magnetic_order": "none"}, "notes_on_the_results": {"notes": ["The plasma frequency is 5.82 eV along b, 5.40 along a and 5.26 along c, with a root mean square of 5.50. On their own k-mesh, these sums have 0.47 states per eV and atom at the Fermi level.", "The resistivity times λ is 9.47 × 10⁻¹⁶ Ω m² along b, 10.7 along a and 11.5 along c, with a harmonic mean of 10.5."]}, "run_times": {"this_property": ["r²SCAN single point with band energies, 12 runs (12 atoms, 243 k-points): from 10 s (bands at 77 k-points) to 43 s (bands at 1,102 k-points) on 16 vCPUs, summing to 4.6 min.", "BoltzTraP2, band interpolation and Boltzmann transport, 4 runs (12 atoms, 9 bands): from 7 s (77 irreducible k-points) to 12 s (1,178 irreducible k-points) on 4 vCPUs (AMD EPYC), summing to 33 s.", "BoltzTraP2, band interpolation and Boltzmann transport (12 atoms, 9 bands, 3,306 irreducible k-points): 42 s on 32 vCPUs (Intel Xeon).", "Together these used 98 vCPU-minutes."]}}